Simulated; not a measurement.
{"formula": "InSiO3", "space_group": "P-31m", "property": "point defect", "of": {"defect": "interstitial H"}, "method": {"name": "HSE06 supercell at one k-point, with the atoms held where r²SCAN left them after a search in PBEsol, and corrected for its size", "program": "VASP 6.6.1, with our DFT code for the band gap and the permittivities, and pydefect 0.10.1 for the correction", "known_error": "Hydrogen's levels were 0.09 eV from measured ones on average in eight semiconductors, though in wide gaps it came out deep where a shallow state is also seen."}, "notes": ["Charges from +1 to −1 were calculated, in a supercell of 80 atoms whose images lie 10.7 Å apart. There, at one mean-value k-point, away from Γ, VASP relaxed 14 defect structures with PBEsol, and then, with r²SCAN, the best at each charge that the defect held. A relaxation stops, often at its first step in the second functional, once it is predicted to gain under 4 meV more in the first or 8 meV in the second, and that gain is counted. One that runs out of steps may have up to 50 meV left. The size correction (after Kumagai and Oba) uses a static permittivity of 7.6 to 9.2 by axis.", "Only its likeliest places were calculated, so a lower one may have been missed. Only the nearest neighbours are listed, so longer bonds may be left out.", "The remaining notes are on the crystal's structure and ground state.", "The gap in r²SCAN is typically 20 to 30% too narrow, by our tests."], "caution": "Some of these results are doubtful; see the notes after them.", "structure": {"cell": {"a": 4.75, "c": 6.827}, "sites": [["In", "2e", 0, 0, 0.3007], ["Si", "2c", "1/3", "2/3", 0], ["O", "6k", 0.379, 0, 0.1437]], "relaxed_in": "r²SCAN", "starting_structure": "a calculated one from the Alexandria database"}, "values": {"host_band_gap_eV": 4.35, "stable_charges": [1, -1], "transition_levels": [{"charges": "+1/-1", "above_valence_band_eV": 3.27, "below_conduction_band_eV": 1.09}]}, "ground_state": {"method": "r²SCAN", "program": "our DFT code", "energy_above_hull_meV_per_atom": 74, "magnetic_order": "none"}, "notes_on_the_results": {"notes": ["VASP then ran HSE06 on three of the defect's structures and on the perfect cell, with the atoms held. Those are the states that were stable in r²SCAN or might become so, and the hybrid hasn't tested any other charge. The valence-band top is the perfect cell's highest level, moved by r²SCAN's step from its k-point to the true top, and the gap of 4.4 eV is HSE06's by our DFT code.", "As the Fermi level rises through the gap, the defect's charge goes from +1 to −1. (+1/−1) lies 3.27 eV above the valence-band top and 1.09 eV below the conduction-band bottom. It takes more than one electron at once (negative U), and there the charge 0 lies 0.31 eV higher.", "Counting from the valence-band top, the study from r²SCAN's energies, in the same gap, has (+1/−1) at 3.14 eV.", "At a charge of +1, it has 1 O at 0.96 Å. At a charge of −1, it has 1 In at 1.94 Å.", "HSE06 often makes so wide a gap too narrow, by a few tenths of an eV or, in the widest, by over 2 eV, so levels may lie further from one edge or both than is given, and one just inside the true gap may be missed.", "The remaining notes are on the crystal's structure and ground state.", "The crystal's relaxation began in space group P-1 with 10 atoms in the primitive cell, and ended within 0.03 Å of the higher symmetry of space group P-31m."]}, "run_times": {"this_property": ["Our DFT code, r²SCAN single point, 2 runs (10 atoms): 4 s (75 k-points) and 8 s (288 k-points) on 4 vCPUs.", "Our DFT code, HSE06 single point with band energies (10 atoms, 45 k-points, bands at 5 k-points): 41 s on 16 vCPUs (AMD EPYC).", "Our DFT code, r²SCAN single point with band energies (10 atoms, 144 k-points, bands at 4 k-points): 11 s on 4 vCPUs (Intel Xeon 6975P-C).", "Our DFT code, r²SCAN DFPT Γ-point phonons, permittivity and Born charges with their ground state (10 atoms, 75 k-points, further k-points of its own for the field's response): 18 s on 16 vCPUs (AMD EPYC).", "pydefect, finite-size charge corrections, 16 runs: 2 to 3 s each on 4 vCPUs (AMD EPYC), summing to 38 s.", "Its runs, timed or not, include those on the perfect crystal, and the semilocal search for the defect's structures."]}}